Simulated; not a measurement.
{"material": "amorphous Ge₂₈Te₆₆Se₆", "family": "selector and phase-change alloys", "design": {"base": "Te", "second": "Ge", "second_percent": 28, "third": "Se", "third_percent": 6, "fourth": null, "fourth_percent": 0}, "nominal_atomic_percent": {"Ge": 28.0, "Se": 6.0, "Te": 66.0}, "method": "One cell of this glass, which learned potentials quenched from the melt and DFT then relaxed. One cell's values scatter about the glass's. The melts were cooled under a load, which was chosen to bring six trial glasses near their measured densities. So fast a quench leaves more disorder than a real glass has, and the composition may really crystallise or unmix. The cells were relaxed in r²SCAN+rVV10 at one k-point, without spin, first by VASP and then more tightly by our DFT code, which moved this cell's atoms by up to 1.34 Å. The density, the neighbours, the spectrum and HSE06's levels are our DFT code's, of the cells as it left them. The moduli, the formation energy and any dielectric constant are VASP's, of the cells as VASP had left them. A cell counts as relaxed if no force is over 0.15 eV/Å. A learned potential proposes how the ions follow a strain or a field, and directions in which it slides are pinned. That can leave one cell's modulus a fifth too high. The moduli are Voigt's averages, an upper bound. Neighbours are counted within 0.4 Å of the sum of their covalent radii but not across four-membered rings, and their means are over the atoms. The mean bond length averages each kind of bond's median. The formation energy is from the elements' crystals and molecules, whose runs had their own cutoff and k-meshes, with no correction. The electrons' responses are plain r²SCAN's. The spectrum is our DFT code's, of independent electrons on a 2×2×2 mesh, with the empty bands raised by HSE06's shift. Tauc's line is fitted where α is 100,000 to 400,000 per cm. The index is at 1550 nm, from that spectrum alone. The index leaves out the defects' absorption, below the Tauc gap or under 0.25 eV in r²SCAN. A nearly gapless cell's index can be a fifth from the others'. In plain r²SCAN this cell's gap is 0.39 eV at Γ, but 0.30 eV on the spectrum's mesh, so a gap at Γ overstates its band gap.", "check_against_measurements": {"summary": "Against measurements on chalcogenide films and glasses, this method's mean error, and its root-mean-square error in a change, were: density 3% low and 4% (32 cases, and 1 with no value); Young's modulus 14% low and 20% (32 cases); index 7% high and 11% (18 cases); dielectric constant κ 4% high and 24% (8 cases, and 2 with no value); Tauc gap 22% low and 29% (27 cases). Over amorphous materials of all sorts, they were 1% high and 2% for 50 bond lengths, and 1% high and 13% for 53 coordination numbers. Between like materials the Tauc gap did no better than predicting no change. There were too few cases to judge dielectric constant κ. No formation energy or thermal conductivity was compared. The check didn't have our DFT code's relaxation, spectra and levels, so the errors with those are untested.", "properties": {"density": {"bar": "met", "least_change_taken_as_resolved": "10%"}, "Young's modulus": {"bar": "missed, with an error in a change of 20%, against a bar of 13% and 44% for predicting no change", "least_change_taken_as_resolved": "22%"}, "refractive index": {"bar": "missed, with an error in a change of 11%, against a bar of 3.5% and 22% for predicting no change", "least_change_taken_as_resolved": "13%"}, "mean bond length": {"bar": "missed, with an error in a change of 2.7% among films, against a bar of 2% and 22% for predicting no change", "least_change_taken_as_resolved": "4%"}, "mean coordination number": {"bar": "missed, with an error in a change of 13% (15% among films), against a bar of 10% and 69% for predicting no change", "least_change_taken_as_resolved": "17%"}}, "failed": {"Tauc gap, between like materials": "an error in a change of 29%, against a bar of 9% and 24% for predicting no change"}}, "atoms_in_the_cell": {"Ge": 28, "Se": 6, "Te": 66}, "density_g_per_cm3": 5.42, "youngs_modulus_gpa": null, "mean_coordination": 2.68, "mean_bond_length_angstrom": 2.654, "formation_energy_ev_per_atom": 0.046, "refractive_index": 4.459, "tauc_gap_ev": 0.587, "bulk_modulus_gpa": null, "shear_modulus_gpa": null, "hse06_gap_between_levels_at_gamma_ev": 0.588, "failures": ["It gave no response to a field. As VASP had left it, its gap in r²SCAN is under 0.25 eV, which is too narrow for a finite field."], "structure_from_the_learned_potential": {"cubic_cell_side_angstrom": 14.941, "positions_angstrom": {"Ge": [[8.591, 12.707, 12.49], [0.133, 9.225, 9.169], [1.796, 6.208, 10.71], [13.687, 0.132, 11.424], [2.741, 8.288, 13.554], [7.979, 1.813, 13.981], [2.061, 10.363, 1.172], [6.357, 9.935, 0.188], [10.916, 14.501, 5.59], [1.79, 1.347, 13.576], [10.729, 3.269, 9.567], [13.249, 12.556, 4.491], [3.203, 4.668, 5.59], [5.451, 9.284, 5.51], [14.735, 11.156, 2.139], [9.94, 12.373, 8.764], [14.91, 4.152, 4.605], [11.329, 7.088, 8.344], [2.903, 7.005, 6.532], [0.827, 12.532, 8.699], [3.148, 0.539, 10.242], [3.643, 14.586, 6.749], [11.136, 5.545, 4.657], [14.053, 6.865, 13.902], [10.25, 3.361, 5.551], [11.266, 7.41, 12.265], [6.561, 13.246, 0.286], [11.86, 9.206, 0.935]], "Se": [[1.009, 10.658, 7.336], [3.52, 4.652, 9.854], [8.32, 0.096, 12.127], [1.316, 10.164, 13.802], [8.705, 12.263, 14.83], [13.51, 10.214, 3.98]], "Te": [[14.536, 3.595, 0.875], [8.344, 14.49, 6.058], [13.486, 2.381, 3.301], [13.55, 6.282, 5.243], [12.858, 11.531, 0.294], [7.552, 6.008, 14.15], [8.699, 2.185, 3.793], [2.097, 8.198, 4.311], [5.454, 3.311, 5.363], [8.044, 8.392, 2.028], [6.908, 3.267, 10.636], [0.556, 13.378, 3.341], [11.024, 5.511, 2.081], [12.628, 4.841, 8.732], [7.295, 11.142, 5.742], [6.997, 8.453, 12.719], [13.917, 12.388, 10.461], [3.366, 10.633, 4.693], [6.617, 11.336, 11.4], [0.812, 13.857, 13.79], [12.297, 1.796, 6.082], [12.163, 12.717, 7.023], [3.132, 12.768, 10.1], [0.662, 1.372, 9.783], [1.575, 5.97, 13.978], [10.281, 9.754, 2.965], [1.317, 3.209, 6.637], [13.696, 14.708, 0.525], [4.317, 0.173, 4.413], [5.741, 7.106, 3.97], [4.726, 12.435, 7.855], [10.288, 1.704, 0.467], [9.915, 7.398, 6.088], [8.797, 3.385, 7.727], [11.559, 0.003, 13.659], [8.437, 10.213, 8.136], [9.943, 8.679, 14.147], [5.659, 11.872, 2.354], [5.118, 4.722, 14.327], [3.223, 12.82, 1.175], [5.28, 3.954, 2.086], [9.586, 7.435, 10.263], [10.681, 11.762, 11.258], [11.836, 0.882, 9.539], [12.124, 5.141, 13.305], [13.533, 8.674, 12.092], [7.168, 5.589, 5.869], [2.055, 4.99, 3.24], [8.374, 4.396, 2.062], [13.86, 7.584, 1.456], [4.53, 1.547, 8.31], [5.554, 5.781, 10.94], [0.949, 14.567, 7.072], [4.764, 8.277, 7.807], [0.854, 6.778, 8.145], [3.47, 8.386, 11.057], [0.152, 2.847, 12.201], [12.712, 9.222, 7.88], [4.183, 8.409, 0.828], [4.851, 12.046, 13.489], [6.187, 0.775, 0.89], [11.253, 13.687, 3.149], [9.353, 3.737, 11.802], [4.144, 1.152, 12.525], [8.288, 14.475, 8.81], [2.114, 2.422, 0.957]]}}, "structure_relaxed_by_dft": {"cubic_cell_side_angstrom": 14.96, "positions_angstrom": {"Ge": [[8.541, 12.395, 12.199], [0.437, 9.158, 9.353], [2.054, 5.963, 10.747], [14.252, 14.511, 11.572], [2.731, 8.29, 13.616], [8.542, 2.735, 14.901], [2.236, 10.565, 1.091], [6.591, 10.369, 0.136], [10.822, 14.292, 5.596], [1.946, 1.443, 13.514], [10.689, 3.244, 9.562], [13.604, 12.59, 4.748], [3.174, 4.504, 5.704], [5.245, 9.211, 5.273], [0.015, 11.3, 2.19], [9.516, 12.17, 8.614], [14.815, 4.051, 4.86], [11.318, 7.022, 8.495], [2.881, 6.877, 6.542], [0.885, 12.482, 8.668], [3.133, 0.558, 10.263], [3.459, 14.684, 6.687], [11.092, 5.485, 4.884], [14.074, 6.826, 13.956], [10.14, 3.315, 5.782], [11.296, 7.318, 12.296], [6.969, 13.978, 14.385], [11.962, 9.36, 0.938]], "Se": [[1.009, 10.572, 7.368], [3.943, 4.676, 9.771], [8.043, 14.696, 12.252], [1.382, 10.221, 13.771], [8.645, 12.073, 14.572], [13.883, 10.246, 4.002]], "Te": [[14.257, 2.813, 0.764], [8.248, 14.535, 5.993], [13.344, 2.236, 3.706], [13.529, 6.259, 5.298], [13.169, 11.617, 0.293], [7.581, 6.34, 14.398], [8.539, 2.195, 4.008], [1.961, 7.922, 4.268], [5.425, 3.149, 5.299], [8.028, 8.844, 2.067], [7.0, 3.37, 10.991], [0.742, 13.522, 3.283], [10.98, 5.558, 2.273], [12.643, 4.767, 8.755], [7.047, 11.115, 5.523], [7.005, 8.664, 12.785], [13.899, 12.258, 10.346], [3.084, 10.447, 4.456], [6.416, 11.224, 11.225], [0.896, 14.007, 13.542], [12.164, 1.645, 6.282], [11.678, 12.337, 7.059], [3.16, 12.775, 10.022], [0.504, 1.353, 9.952], [1.588, 5.946, 14.185], [10.349, 10.057, 2.88], [1.277, 3.132, 6.857], [12.925, 0.411, 0.218], [3.975, 0.458, 4.343], [5.724, 7.001, 3.826], [4.575, 12.49, 7.615], [10.462, 1.307, 1.305], [9.99, 7.44, 6.237], [8.639, 3.399, 7.922], [12.007, 0.668, 12.276], [8.013, 10.074, 7.961], [10.14, 8.877, 14.061], [5.932, 11.952, 2.353], [5.095, 5.062, 14.213], [3.609, 12.933, 1.233], [5.107, 3.94, 1.852], [9.514, 7.205, 10.39], [10.515, 11.404, 10.925], [11.797, 0.857, 9.398], [12.121, 5.1, 13.458], [13.628, 8.417, 11.899], [6.971, 5.572, 5.825], [1.902, 4.732, 3.39], [8.381, 4.531, 2.159], [13.916, 7.696, 1.453], [4.398, 1.593, 8.258], [5.744, 6.023, 11.044], [0.789, 14.529, 7.114], [4.711, 8.325, 7.667], [0.91, 6.706, 8.309], [3.502, 8.305, 11.123], [0.547, 3.153, 12.114], [12.77, 9.172, 8.478], [4.154, 8.698, 0.845], [4.949, 12.232, 13.475], [6.265, 1.425, 0.93], [11.501, 13.504, 3.276], [9.558, 3.439, 11.955], [4.303, 1.251, 12.486], [8.136, 14.39, 8.77], [2.032, 2.266, 0.997]]}}, "structure_as_vasp_had_left_it": {"cubic_cell_side_angstrom": 14.945, "positions_angstrom": {"Ge": [[8.566, 12.772, 12.425], [0.457, 9.268, 9.222], [1.843, 6.062, 10.753], [13.726, 14.863, 11.337], [2.665, 8.273, 13.539], [8.002, 1.951, 13.935], [2.126, 10.512, 1.033], [6.353, 10.183, 0.028], [10.887, 14.348, 5.588], [1.899, 1.448, 13.51], [10.742, 3.212, 9.65], [13.459, 12.564, 4.662], [3.22, 4.551, 5.632], [5.484, 9.192, 5.373], [14.874, 11.153, 2.229], [9.685, 12.276, 8.751], [14.851, 4.014, 4.764], [11.291, 7.006, 8.498], [2.96, 6.9, 6.546], [0.876, 12.507, 8.53], [3.185, 0.541, 10.168], [3.552, 14.724, 6.615], [11.102, 5.475, 4.798], [13.984, 6.893, 13.953], [10.233, 3.285, 5.712], [11.221, 7.364, 12.297], [6.64, 13.568, 0.161], [11.863, 9.122, 1.079]], "Se": [[1.005, 10.599, 7.206], [3.66, 4.603, 9.864], [7.811, 0.05, 12.188], [1.304, 10.209, 13.708], [8.658, 12.206, 14.733], [13.749, 10.188, 4.068]], "Te": [[14.689, 3.398, 0.946], [8.307, 14.526, 5.996], [13.455, 2.212, 3.452], [13.531, 6.194, 5.31], [13.059, 11.321, 0.325], [7.544, 6.354, 14.319], [8.636, 2.105, 3.959], [2.185, 7.959, 4.217], [5.493, 3.188, 5.254], [7.958, 8.827, 2.159], [6.934, 3.366, 10.712], [0.687, 13.415, 3.275], [10.904, 5.612, 2.191], [12.661, 4.792, 8.839], [7.361, 11.009, 5.651], [7.008, 8.638, 12.653], [14.08, 12.314, 10.399], [3.382, 10.458, 4.46], [6.61, 11.433, 11.242], [0.737, 14.013, 13.713], [12.306, 1.651, 6.153], [11.828, 12.41, 7.056], [3.181, 12.746, 9.862], [0.602, 1.355, 9.882], [1.523, 5.976, 14.144], [10.294, 9.977, 3.023], [1.341, 3.193, 6.8], [13.626, 14.746, 0.437], [4.029, 0.534, 4.262], [5.969, 7.01, 3.86], [4.676, 12.515, 7.527], [10.127, 1.443, 0.568], [10.097, 7.49, 6.169], [8.754, 3.369, 7.884], [11.636, 0.304, 13.467], [8.255, 10.048, 8.15], [10.033, 8.807, 14.147], [5.726, 12.024, 2.258], [5.132, 4.941, 14.097], [3.309, 12.946, 1.146], [5.274, 3.97, 1.843], [9.436, 7.359, 10.35], [10.648, 11.882, 11.192], [11.75, 0.792, 9.552], [12.055, 5.127, 13.419], [13.522, 8.517, 11.843], [7.146, 5.528, 5.9], [1.918, 4.845, 3.321], [8.462, 4.182, 1.934], [13.722, 7.362, 1.61], [4.535, 1.602, 8.225], [5.578, 5.951, 10.942], [0.869, 14.606, 7.042], [4.827, 8.279, 7.721], [0.89, 6.798, 8.208], [3.469, 8.317, 11.07], [0.34, 3.042, 12.175], [12.628, 9.223, 8.848], [4.092, 8.661, 0.809], [4.912, 12.127, 13.426], [6.063, 1.199, 0.997], [11.382, 13.598, 3.178], [9.404, 3.701, 11.904], [4.23, 1.059, 12.48], [8.196, 14.444, 8.78], [2.295, 2.342, 0.951]]}}, "notes_on_the_results": {"why_null": "Values of youngs_modulus_gpa, bulk_modulus_gpa and shear_modulus_gpa that aren't known to be sound are left out."}, "run_times": ["melt and quench on a learned NEP in LAMMPS, and an anneal on PET-MAD-S 1.6, 6 runs (100 atoms): 645 to 668 s each on 4 vCPUs (Intel Xeon).", "r²SCAN+rVV10 relaxation in our DFT code, 6 runs (100 atoms): 295 to 823 s each on 8 vCPUs (AMD EPYC, Intel Xeon).", "r²SCAN optical spectrum and HSE06 levels in our DFT code, 6 runs (100 atoms): 128 to 360 s each on 16 vCPUs (AMD EPYC, Intel Xeon)."]}